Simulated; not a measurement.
{"formula": "YCu2Ga", "space_group": "P6_3/mmc", "property": "Bader charges", "method": {"name": "r²SCAN, with Bader's analysis of the density", "program": "our DFT code", "known_error": "In our tests on over 100 crystals, our DFT code's and VASP's mean charges of an element differed by 0.01 e in the median, and by about 0.3 e at most, in perchlorates, where our DFT code's match a calculation with all the electrons."}, "notes": ["A Bader charge is not an oxidation state: in a salt it's usually smaller, and in an alloy it also counts how the atoms share the space.", "Our own script averages the atoms' charges, and gives any maximum of the density on a bond between two like atoms of a non-metal or metalloid to those atoms.", "Electrons between the atoms, as in an electride, count as an atom's unless the density has a maximum there."], "values": {"mean_charges_e": {"Y": 1.68, "Cu": -0.7, "Ga": -0.28}, "mean_basin_volumes_Å3": {"Y": 15.3, "Cu": 17.1, "Ga": 18.7}}, "structure": {"cell": {"a": 4.245, "c": 8.729}, "sites": [["Y", "2c", "1/3", "2/3", 0.25], ["Cu", "4f", "1/3", "2/3", 0.5748], ["Ga", "2a", 0, 0, 0]], "relaxed_in": "r²SCAN", "starting_structure": "a calculated one from the Alexandria database"}, "ground_state": {"method": "r²SCAN", "program": "our DFT code", "energy_above_hull_meV_per_atom": 56, "magnetic_order": "none"}, "run_times": {"this_property": ["Our DFT code, r²SCAN single point with Bader charges (8 atoms, 864 k-points): 26 s on 4 vCPUs (AMD EPYC)."]}}